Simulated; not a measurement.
{"formula": "Mn2Rh3Pt4", "space_group": "C2/m", "property": "altermagnetism and spin splitting", "method": {"name": "r²SCAN", "program": "dft", "known_error": "Its classing of a given order agreed with a second analysis for all 137 antiferromagnets in our tests, so it is as sure as the calculated order and structure."}, "notes": ["The values leave out spin–orbit coupling.", "The remaining notes are on the crystal's structure and ground state.", "r²SCAN can give a metal moments that are too large, or that the real one lacks, and can choose the wrong order."], "structure": {"cell": {"a": 8.657, "b": 3.869, "c": 8.211, "beta": 108.43}, "sites": [["Mn", "4i", 0.3337, 0, 0.7771], ["Rh", "2a", 0, 0, 0], ["Rh", "4i", 0.3336, 0, 0.4495], ["Pt", "4i", 0.0003, 0, 0.6681], ["Pt", "4i", 0.3324, 0, 0.1107]], "relaxed_in": "r²SCAN", "starting_structure": "a calculated one from the Alexandria database"}, "values": {"is_altermagnet": false, "largest_spin_moment_within_a_sphere_μB": 3.93}, "ground_state": {"method": "r²SCAN", "program": "dft", "energy_above_hull_meV_per_atom": 54, "magnetic_order": "antiferromagnetic"}, "notes_on_the_results": {"notes": ["In the calculated order, spins are parallel out to 3.87 Å, and opposed in all of the Mn–Mn pairs at 4.74 Å and in none at 5.48 Å. The real crystal's pattern can be another.", "It isn't an altermagnet, since a translation takes one spin's atoms to the other's, which makes the two spins' bands the same at every k-point. None of the orders that were searched is one."]}}